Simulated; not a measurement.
{"formula": "NaBa4B3N6", "space_group": "Im-3m", "property": "lattice thermal conductivity", "of": {"temperature_K": 300}, "method": {"name": "the phonons' Boltzmann equation with three-phonon, four-phonon and isotope scattering, and wave-like tunnelling between branches, on forces from r²SCAN", "program": "The DFT code, phono3py 4.13 and FourPhonon 1.3, with our own scripts for the force constants and the isotopes' scattering", "known_error": "In our test of r²SCAN near 300 K on 7 crystals with such strongly damped phonons, it was typically a factor of 1.4 from the measured value, and mostly too low. Our tests used an earlier version of our scripts."}, "notes": ["The conductivity is a mean over directions, for the perfect lattice as it is at 0 K, whether or not that survives to this temperature.", "The force constants were fitted to the forces in 44 randomly displaced supercells, with Born charges found by perturbation theory with r²SCAN.", "The strongest bonds set the cubic forces' share, which says little of a loosely held atom.", "The carriers' medians are weighted by the heat that each mode carries, and that of the free path needn't be the product of the other two. These medians follow whichever modes still carry the heat, so more scattering can raise them.", "Branches are counted from the lowest at each wavevector.", "The phonons' mesh has 729 wavevectors, and a listed mode's share of the heat is that of all its equivalent wavevectors together. The modes nearest Γ also stand for the longer waves that the mesh misses, so their shares, and those of the lowest frequencies, depend on the mesh.", "Tunnelling between branches is in the conductivity, and is left out of the shares of the heat and of the medians.", "Wavevectors q are in the reciprocal axes of the conventional cell.", "The remaining notes are on the crystal's structure and ground state.", "The gap in r²SCAN is typically 20 to 30% too narrow, by our tests."], "caution": "Some of these results are doubtful; see the notes after them.", "structure": {"cell": {"a": 7.913}, "sites": [["Na", "2a", 0, 0, 0], ["Ba", "8c", 0.25, 0.25, 0.25], ["B", "6b", 0, 0.5, 0.5], ["N", "12e", 0.3297, 0, 0]], "relaxed_in": "r²SCAN", "starting_structure": "a measured one from the Crystallography Open Database"}, "values": {"conductivity_W_per_m_K": 2.2, "isotopically_pure_conductivity_W_per_m_K": 2.2, "conductivity_in_100_nm_grains_W_per_m_K": 1.8, "frequency_below_which_heat_is_carried_in_100_nm_grains_cm-1": {"50%": 53, "90%": 123}, "percent_of_heat_by_the_lowest_three_branches_in_100_nm_grains": 59, "lattice_thermal_diffusivity_mm2_per_s": 1.2, "isochoric_heat_capacity_MJ_per_m3_K": 1.78, "heat_carriers": {"median_free_path_nm": 12, "median_speed_km_per_s": 2.1, "median_lifetime_ps": 5.4, "percent_of_heat_capacity_that_carries_half_the_heat": 2.2}, "frequency_below_which_heat_is_carried_cm-1": {"50%": 47, "90%": 113}, "percent_of_heat_by_frequency_cm-1": {"0 to 20": 9, "20 to 40": 28, "40 to 60": 29, "60 to 80": 13, "80 to 100": 7, "100 to 120": 5, "120 to 140": 2, "140 to 160": 1, "160 to 180": 0, "180 to 200": 1, "over 200": 4}, "percent_of_heat_by_branch": {"1": 17, "2": 23, "3": 25, "4": 5, "5": 9, "6": 2, "7 to 42": 19}, "modes_that_carry_the_most_heat": [{"branch": 3, "at": "q = (1/9, 1/9, 0)", "equivalent_wavevectors": 12, "frequency_cm-1": 32, "speed_km_per_s": 4.6, "lifetime_ps": 21, "percent_of_heat": 11.5}, {"branch": 2, "at": "q = (1/9, 1/9, 0)", "equivalent_wavevectors": 12, "frequency_cm-1": 18, "speed_km_per_s": 2.7, "lifetime_ps": 33, "percent_of_heat": 6.0}, {"branch": 1, "at": "q = (1/9, 1/9, 0)", "equivalent_wavevectors": 12, "frequency_cm-1": 16, "speed_km_per_s": 2.3, "lifetime_ps": 23, "percent_of_heat": 3.2}, {"branch": 4, "at": "q = (2/9, 1/9, 1/9)", "equivalent_wavevectors": 24, "frequency_cm-1": 53, "speed_km_per_s": 4.2, "lifetime_ps": 4.0, "percent_of_heat": 2.8}, {"branch": 2, "at": "q = (1/3, 2/9, 1/9)", "equivalent_wavevectors": 48, "frequency_cm-1": 44, "speed_km_per_s": 2.2, "lifetime_ps": 8.0, "percent_of_heat": 2.6}, {"branch": 5, "at": "q = (1/3, 1/9, 0)", "equivalent_wavevectors": 24, "frequency_cm-1": 69, "speed_km_per_s": 4.1, "lifetime_ps": 4.2, "percent_of_heat": 2.4}, {"branch": 2, "at": "q = (2/9, 1/9, 1/9)", "equivalent_wavevectors": 24, "frequency_cm-1": 29, "speed_km_per_s": 2.4, "lifetime_ps": 11, "percent_of_heat": 2.4}, {"branch": 5, "at": "q = (1/3, 2/9, 1/9)", "equivalent_wavevectors": 48, "frequency_cm-1": 75, "speed_km_per_s": 3.0, "lifetime_ps": 3.8, "percent_of_heat": 2.3}], "heat_capacity_weighted_anharmonic_linewidth_percent_of_frequency": 4.5, "cubic_forces_at_classical_thermal_displacements_percent_of_harmonic": 18, "four_phonon_percent_of_heat_carrying_phonons_scattering": 15, "tunnelling_percent_of_conductivity": 11}, "ground_state": {"method": "r²SCAN", "program": "dft", "energy_above_hull_meV_per_atom": 0, "magnetic_order": "none"}, "notes_on_the_results": {"notes": ["The isotopes' scattering is by Tamura's formula, with each atom's density of modes from our own sum over 23,809 wavevectors, in place of phono3py's widths. The Boltzmann equation's time includes two further solutions that were made as checks.", "The conductivity would be 18% higher without four-phonon scattering, and 1% lower in the relaxation-time approximation.", "Our own correction for the longest sound waves, which phono3py's mesh samples poorly, gives 10% of the conductivity.", "The grains' walls are taken to scatter every phonon. The conductivity in grains includes 0.25 W/(m K) of tunnelling, which was calculated again with the walls' scattering added to the modes' widths.", "Tunnelling isn't calculated again for the mean values without four-phonon scattering and with one isotope of each element, but is held at 0.25 W/(m K).", "By the fitted force constants, the lowest optical mode at Γ is 47 cm⁻¹, with 100% of its kinetic energy on Ba; and the lowest mode of the waves that double the cell, at H, is 16 cm⁻¹, with 91% of its kinetic energy on Ba. Under 40 cm⁻¹ the fit can be off by tens of cm⁻¹, and can hide a weak instability. A mode can be low because its atoms are heavy, so these shares needn't show which atom is held most loosely.", "At 300 K its phonons are strongly damped. Heat then also shifts their frequencies, which is left out, and can change the value by a third or more.", "A separate calculation of its harmonic spectrum, by frozen waves, found no imaginary mode at its own wavevectors."]}, "run_times": {"this_property": ["Drawing of randomly displaced supercells: 2 s on 4 vCPUs (AMD EPYC).", "r²SCAN single point, 24 runs: from 7 s (70 atoms, 4 k-points) to 16 s (70 atoms, 9 k-points) on 16 vCPUs (AMD EPYC), summing to 3.9 min.", "r²SCAN single point, 24 runs: from 13 s (42 atoms, 4 k-points) to 24 s (42 atoms, 2×2×2 k-mesh) on 4 vCPUs (AMD EPYC), summing to 7.0 min.", "r²SCAN DFPT permittivity and Born charges with their ground state (14 atoms, 4×4×4 k-mesh, further k-points of its own for the field's response): 9 s on 16 vCPUs (AMD EPYC).", "phono3py and FourPhonon, phonon Boltzmann transport with three-phonon scattering and randomly sampled four-phonon processes, after a fit of force constants to given forces (14 atoms, 729 three-phonon q-points): 1.7 min on 16 vCPUs (AMD EPYC).", "Together these used 2.0 vCPU-hours."]}}